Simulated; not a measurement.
{"formula": "Y2SnSe4", "space_group": "C2/m", "property": "refractive index and optical absorption", "method": {"name": "r²SCAN+rVV10 by independent particles, moved to HSE06's gap, without excitons, local fields, phonons or spin–orbit coupling", "program": "dft", "known_error": "In our tests on 54 crystals with direct gaps over 1.2 eV, it missed the refractive index measured below the gap by 3% on average, while Abbe numbers were about a quarter too high, and absorption near the edge was often only half the measured."}, "notes": ["The onsets share the error of HSE06's gap. In our tests on 150 semiconductors to which it gave 1 to 4 eV, HSE06 missed the measured gap by 0.3 eV on average, and was up to about 1 eV too narrow in ionic ones.", "Coordinates of k are in the reciprocal axes of the conventional cell."], "caution": "Some of these results are doubtful; see the notes after them.", "values": {"refractive_index_at_long_wavelengths": 2.87, "electronic_permittivity": 8.23, "refractive_index_at_589_nm": 3.41, "refractive_index_at_589_nm_by_polarisation": {"at 31° from c": 3.33, "along b": 3.43, "at 56° from a": 3.5}, "birefringence_at_long_wavelengths": 0.169, "birefringence_at_589_nm": 0.172, "abbe_number": null, "onset_of_direct_absorption_at_1_per_μm_eV": 1.87, "onset_above_band_gap_eV": 0.64, "onset_of_direct_absorption_at_10_per_μm_eV": 2.39, "direct_absorption_at_589_nm_per_μm": 4.2, "efficiency_of_an_ideal_solar_cell_0.5_μm_thick_by_direct_absorption_percent": 14.9}, "structure": {"cell": {"a": 15.382, "b": 4.127, "c": 7.139, "beta": 115.51}, "sites": [["Y", "4i", 0.2691, 0, 0.2793], ["Sn", "2a", 0, 0, 0], ["Se", "4i", 0.1291, 0, 0.4522], ["Se", "4i", 0.3577, 0, 0.0036]], "relaxed_in": "r²SCAN+rVV10", "starting_structure": "a calculated one from the Alexandria database"}, "ground_state": {"method": "r²SCAN+rVV10", "program": "dft", "energy_above_hull_meV_per_atom": 70, "magnetic_order": "none"}, "notes_on_the_results": {"notes": ["Every transition is moved up by 0.34 eV, which makes the least direct gap 1.83 eV, as in HSE06. The band gap in HSE06 is 1.23 eV, and without phonons nothing is absorbed between the two.", "The transition across r²SCAN+rVV10's least direct gap, at a point near k = (0.9, 0, −0.28), is weak: its Kane energy 2|p|²/m is 0.90 eV, as a mean over polarisations. The first transition at that point whose mean Kane energy is 1 eV or more lies 0.60 eV higher.", "Some polarisation reaches 1 per μm at 1.83 eV, and at 2.13 eV all of them do, a spread of 0.30 eV. The first polarisation lies at 43° from a and the last along b, 90° apart.", "Up to 9 eV, the mean ε₂, smoothed, has a peak of 12 at 3.9 eV.", "Light of 589 nm lies above the direct gap, so the index there is the real part of a complex one, which we haven't tested and which can change fast with the wavelength. The mean index rises by 0.2239 from 656 to 486 nm, for an Abbe number of 10.8, which doesn't count, since the crystal absorbs at or near those wavelengths.", "Sunlight (AM1.5G) offers 38.6 mA/cm² above the band gap of 1.23 eV, of which a film 500 nm thick on a mirror, with no reflection at its front, absorbs 17.7 by direct transitions. With only the radiative loss of a perfect absorber with that gap, a film's efficiency would be 14.9%. With so indirect a gap a real film also absorbs with a phonon's help, as silicon does, and could be far more efficient.", "The remaining notes are on the crystal's structure and ground state.", "At its size, the gap in r²SCAN+rVV10 is typically 20 to 40% too narrow, by our tests, and can be under half the real one."]}, "run_times": {"this_property": ["HSE06 single point with band energies (7 atoms, 80 k-points, bands at 5 k-points): 29 s on 16 vCPUs (AMD EPYC).", "r²SCAN+rVV10 single point with independent-particle optics, 2 runs (7 atoms, 160 k-points): 27 s (1 k-point for the optics, 22 empty bands) and 7.2 min (47 empty bands) on 4 vCPUs (AMD EPYC).", "Together these used 38 vCPU-minutes."]}}